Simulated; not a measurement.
{"formula": "Sr2InAl", "space_group": "Amm2", "property": "orbital make-up of the electronic states", "method": {"name": "r²SCAN, with Löwdin's projections of the states", "program": "our DFT code", "known_error": "In our tests on 61 crystals, our DFT code and VASP agreed within 0.05 eV on a centre and 1 point on a share nine times in ten, but another choice of orbitals often changes a share by 10 to 60% of itself, and typically moves a centre by 0.1 eV, or by 0.3 for an early metal's d and 0.7 for a metal's p."}, "notes": ["Our DFT code projects the states on free atoms' orbitals, made orthogonal by Löwdin's method, and our own script averages over energy, so counts and shares are approximate.", "A shell's centre is the mean energy of the middle 80% of its filled states, over all its element's atoms, and its marks are the means around their 10% and 90% points. Its count includes its share of the bonds, so a formally empty shell has one too.", "Energies are from the Fermi level, and states are counted down to −17 eV. A shell may have gaps between its marks, so its centre is a mean and needn't be a level. Weight in a distant band can pull a mark far out, and the centre too.", "Densities of states are of both spins, and are converged to about 5%, except beside narrow peaks and in dips. Those at the Fermi level are averaged over about 0.1 eV, so beside a steep edge they take in its tail.", "The rest of the states lies in shells that aren't named, such as most elements' outer s, or in no orbital, as between the atoms. Most metals' empty p shells aren't projected on, so their neighbours' counts and shares take in part of that weight.", "The empty d shell of Sr is projected on for the shares, and not for the counts.", "The d shell of Sr is wide enough to take in part of the neighbours' states, so its weight at the Fermi level can be too high.", "These states are calculated without spin–orbit coupling, which would split In 5p."], "structure": {"cell": {"a": 4.781, "b": 4.518, "c": 12.694}, "sites": [["Sr", "2a", 0, 0, 0], ["Sr", "2b", 0.5, 0, 0.293], ["In", "2a", 0, 0, 0.7107], ["Al", "2b", 0.5, 0, 0.5818]], "relaxed_in": "r²SCAN", "starting_structure": "a calculated one from the Alexandria database"}, "values": {"filled_shells": {"In 5s": {"electrons_per_atom": 1.4, "centre_eV": -5.34, "lower_mark_eV": -6.7, "upper_mark_eV": -2.5}, "In 5p": {"electrons_per_atom": 2.9, "centre_eV": -1.44, "lower_mark_eV": -4.2, "upper_mark_eV": -0.3}, "Al 3p": {"electrons_per_atom": 2.8, "centre_eV": -1.31, "lower_mark_eV": -4.4, "upper_mark_eV": -0.3}}, "states_at_the_fermi_level_per_eV_per_atom": 0.55, "mean_states_per_eV_per_atom_in_ranges_from_the_fermi_level": {"−1.5 to 0 eV": 0.73, "−0.3 to 0 eV": 0.66, "0 to 0.3 eV": 0.53, "0 to 1.5 eV": 0.66}, "shares_at_the_fermi_level_percent": {"Sr 4d": 38, "Al 3p": 29, "In 5p": 26, "In 5s": 1, "the rest": 6}, "states_at_the_fermi_level_per_eV_per_atom_of_its_element": {"Sr 4d": 0.42, "In 5s": 0.017, "In 5p": 0.57, "Al 3p": 0.63}}, "ground_state": {"method": "r²SCAN", "program": "our DFT code", "energy_above_hull_meV_per_atom": 48, "magnetic_order": "none"}, "notes_on_the_results": {"notes": ["Within 1.5 eV of the Fermi level the density of states, per eV and atom and averaged over about 0.1 eV, is highest (0.98) at −0.65 eV. Within 1.5 eV of the Fermi level it is lowest (0.49) at the lower end of that range."]}, "run_times": {"this_property": ["Our DFT code, r²SCAN single point with density of states, 2 runs (4 atoms, 8×8×8 k-mesh, 3,584-point k-mesh for the density of states): 22 to 24 s each on 16 vCPUs (AMD EPYC).", "Of these, the runs added for the analysis of the shells (methods run: r²SCAN) used 5.9 vCPU-minutes.", "Of these, the runs added for the analysis of the Fermi level (methods run: r²SCAN) used 6.4 vCPU-minutes.", "A calculation may also rest on runs that weren't added for it."]}}